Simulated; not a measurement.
{"formula": "RbSn2VBr8", "space_group": "P-1", "property": "electric field gradients and quadrupole couplings", "method": {"name": "r²SCAN+U+rVV10 (U = 1 eV on V)", "program": "dft", "known_error": "In our tests on 74 crystals, none a known magnet or with a U, 83 quadrupole couplings lay typically 10% from the measured ones, but small ones can be far off, and in four salts with nearly degenerate d orbitals Fe's Mössbauer splittings were mostly 1.6 to 3 times too large."}, "notes": ["The gradients are for atoms at rest. Vzz is the tensor's principal value of largest size. A coupling is the size of eQVzz/h, for the isotope's tabulated quadrupole moment Q (Stone, IAEA, INDC(NDS)-0833, 2021). A site's number counts its element's sites in the structure's order.", "Spin–orbit coupling is left out, which can move the gradients at and beside Sn. In our tests it moved some heavy elements' by next to nothing, and Bi's in Bi₂Se₃ by over half.", "The gradients are those of the magnetic state, whose order, uneven filling of the orbitals or slight distortion can give a site a gradient or an asymmetry that the structure's symmetry forbids. Where it makes a site's atoms differ, the largest is given. An NQR line leaves out the hyperfine field of that order, which would split it.", "The remaining notes are on the crystal's structure and ground state.", "In our tests on five chlorides and bromides, the gap in r²SCAN with a U was up to 1.5 eV too narrow.", "r²SCAN+U+rVV10 can choose the wrong magnetic order, or give one to a crystal that really has none."], "caution": "Some of these results are doubtful; see the notes after them.", "values": {"sites": {"Rb": {"Vzz_1e21_V_per_m2": -2.4, "asymmetry": 0.84, "isotope": "87Rb", "quadrupole_coupling_size_MHz": 7.75, "highest_NQR_line_MHz": 4.31}, "Sn": {"Vzz_1e21_V_per_m2": -8.16, "asymmetry": 0.22}, "V": {"Vzz_1e21_V_per_m2": -7.72, "asymmetry": 0.13, "isotope": "51V", "quadrupole_coupling_size_MHz": 9.71, "highest_NQR_line_MHz": 2.08}, "Br1": {"Vzz_1e21_V_per_m2": -20.6, "asymmetry": 0.11, "Vzz_axis": "at 87° to its shortest bond (to V)", "isotope": "79Br", "quadrupole_coupling_size_MHz": 154, "highest_NQR_line_MHz": 77.0}, "Br2": {"Vzz_1e21_V_per_m2": 15.2, "asymmetry": 0.81, "Vzz_axis": "towards a neighbouring V", "isotope": "79Br", "quadrupole_coupling_size_MHz": 113, "highest_NQR_line_MHz": 62.5}, "Br3": {"Vzz_1e21_V_per_m2": -13.8, "asymmetry": 0.78, "Vzz_axis": "at 88° to its shortest bond (to V)", "isotope": "79Br", "quadrupole_coupling_size_MHz": 103, "highest_NQR_line_MHz": 56.3}, "Br4": {"Vzz_1e21_V_per_m2": 19.1, "asymmetry": 0.83, "Vzz_axis": "at 13° to its shortest bond (to Sn)", "isotope": "79Br", "quadrupole_coupling_size_MHz": 142, "highest_NQR_line_MHz": 79.0}}}, "structure": {"cell": {"a": 7.285, "b": 6.731, "c": 8.269, "alpha": 106.44, "beta": 90.39, "gamma": 89.8}, "sites": [["Rb", "1a", 0, 0, 0], ["Sn", "2i", 0.4408, 0.4802, 0.7366], ["V", "1g", 0, 0.5, 0.5], ["Br", "2i", 0.0648, 0.3901, 0.7738], ["Br", "2i", 0.2446, 0.2485, 0.352], ["Br", "2i", 0.2404, 0.7823, 0.5976], ["Br", "2i", 0.5734, 0.2294, 0.9578]], "relaxed_in": "r²SCAN+U+rVV10 (U = 1 eV on V)", "starting_structure": "a calculated one from the Alexandria database"}, "ground_state": {"method": "r²SCAN+U+rVV10", "program": "dft", "energy_above_hull_meV_per_atom": 40, "magnetic_order": "ferromagnetic", "kind_of_order_is_decided_in_this_method": false}, "notes_on_the_results": {"notes": ["By Löwdin's projections, Br1's p orbital along the axis of Vzz holds 1.94 electrons, and the two across it 1.75 each on average; Br2's p orbital along the axis of Vzz holds 1.72 electrons, and the two across it 1.86 each on average; Br4's p orbital along the axis of Vzz holds 1.65 electrons, and the two across it 1.87 each on average. These counts move charge from anions to cations, so they compare only between sites with like neighbours, and to about 0.03 electron. In our tests such counts followed large changes of a gradient, but not always those of about 10%.", "Where the asymmetry is near 1, Vzz's sign and axis say little.", "The remaining notes are on the crystal's structure and ground state.", "The crystal's relaxation moved far from the starting structure.", "The magnetic order is undecided, since the lowest states are too close to rank with confidence.", "The gap depends on the order: in r²SCAN+U+rVV10 and on the same k-points, another state, with opposed spins and no net moment, has a gap that is 0.06 eV wider.", "The electrons with a U may settle in several states, and this is the lowest that a search found in this cell."]}, "run_times": {"this_property": ["r²SCAN+U+rVV10 single point with electric field gradients (12 atoms, 120 k-points, spin-polarised): 70 s on 16 vCPUs (Intel Xeon).", "r²SCAN+U+rVV10 single point (12 atoms, 120 k-points, spin-polarised): 73 s on 16 vCPUs (Intel Xeon).", "Together these used 38 vCPU-minutes."]}}